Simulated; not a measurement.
{"formula": "Ta5VMo4", "space_group": "P4/mmm", "property": "electric field gradients and quadrupole couplings", "method": {"name": "r²SCAN", "program": "dft", "known_error": "In our tests on 74 crystals, none a known magnet or with a U, 83 quadrupole couplings lay typically 10% from the measured ones, but small ones can be far off, and in four salts with nearly degenerate d orbitals Fe's Mössbauer splittings were mostly 1.6 to 3 times too large."}, "notes": ["The gradients are for atoms at rest. Vzz is the tensor's principal value of largest size. A coupling is the size of eQVzz/h, for the isotope's tabulated quadrupole moment Q (Stone, IAEA, INDC(NDS)-0833, 2021). A site's number counts its element's sites in the structure's order.", "Spin–orbit coupling is left out, which can move the gradients at and beside Ta. In our tests it moved some heavy elements' by next to nothing, and Bi's in Bi₂Se₃ by over half.", "The gradients are those of the magnetic state, whose order, uneven filling of the orbitals or slight distortion can give a site a gradient or an asymmetry that the structure's symmetry forbids. Where it makes a site's atoms differ, the largest is given. An NQR line leaves out the hyperfine field of that order, which would split it.", "The remaining notes are on the crystal's structure and ground state.", "r²SCAN can give a metal moments that are too large, or that the real one lacks, and can choose the wrong order."], "caution": "Some of these results are doubtful; see the notes after them.", "values": {"sites": {"Ta1": {"Vzz_1e21_V_per_m2": null}, "Ta2": {"Vzz_1e21_V_per_m2": -0.86, "asymmetry": 0.0, "isotope": "181Ta", "quadrupole_coupling_size_MHz": 65.9, "highest_NQR_line_MHz": 14.1}, "Ta3": {"Vzz_1e21_V_per_m2": 0.71, "asymmetry": 0.0, "isotope": "181Ta", "quadrupole_coupling_size_MHz": 54.0, "highest_NQR_line_MHz": 11.6}, "V": {"Vzz_1e21_V_per_m2": -0.11, "asymmetry": 0.0, "Vzz_axis": "along c", "isotope": "51V", "quadrupole_coupling_size_MHz": 0.139, "highest_NQR_line_MHz": 0.03}, "Mo1": {"Vzz_1e21_V_per_m2": null}, "Mo2": {"Vzz_1e21_V_per_m2": -0.6, "asymmetry": 0.0, "isotope": "95Mo", "quadrupole_coupling_size_MHz": 0.321, "highest_NQR_line_MHz": 0.096}}}, "structure": {"cell": {"a": 3.219, "c": 16.007}, "sites": [["Ta", "1a", 0, 0, 0], ["Ta", "2g", 0, 0, 0.2006], ["Ta", "2g", 0, 0, 0.3994], ["V", "1d", 0.5, 0.5, 0.5], ["Mo", "2h", 0.5, 0.5, 0.1004], ["Mo", "2h", 0.5, 0.5, 0.3024]], "relaxed_in": "r²SCAN", "starting_structure": "a calculated one from the Alexandria database"}, "ground_state": {"method": "r²SCAN", "program": "dft", "energy_above_hull_meV_per_atom": 29, "magnetic_order": "antiferromagnetic"}, "notes_on_the_results": {"notes": ["In 10²¹ V/m², Vzz comes out as −0.21 (asymmetry 0.00) at Ta1 and +0.07 (asymmetry 0.00) at Mo1. That isn't given as a value, since it changes much with the k-points.", "At V, a coarser mesh of k-points changes the gradient by 15%.", "By Löwdin's projections, V's d orbitals hold 3.87 electrons, and dxy + dx²−y² − (dxz + dyz)/2 − dz² is −0.03, with z along the axis of Vzz. These counts move charge from anions to cations, so they compare only between sites with like neighbours, and to about 0.03 electron. A positive imbalance makes Vzz more positive, but uneven p orbitals, which aren't counted, often outweigh it.", "At Ta2, Ta3 and Mo2, a coarser mesh of k-points may change the gradient by up to a quarter, or by 0.04 × 10²¹ V/m² where it is small."]}, "run_times": {"this_property": ["r²SCAN single point with electric field gradients, 2 runs (20 atoms, spin-polarised): 33 s (256 k-points) and 57 s (588 k-points) on 16 vCPUs (AMD EPYC).", "r²SCAN single point (20 atoms, 256 k-points, spin-polarised): 34 s on 16 vCPUs (AMD EPYC).", "Together these used 33 vCPU-minutes."]}}